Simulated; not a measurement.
{"formula": "YN", "space_group": "Fm-3m", "property": "point defect", "of": {"defect": "O on N's site"}, "method": {"name": "HSE06 supercell at one k-point, with the atoms held where r²SCAN left them after a search in PBEsol, and corrected for its size", "program": "VASP 6.6.1, with our DFT code for the band gap and the permittivities, and pydefect 0.10.1 for the correction", "known_error": "Twenty donors' levels were 0.13 eV from measured ones on average, but the eight deeper than 0.1 eV were 0.3 off and the worst 1.2."}, "notes": ["Charges from +1 to −1 were calculated, in a supercell of 54 atoms whose images lie 10.4 Å apart. There, at one mean-value k-point, away from Γ, VASP relaxed seven defect structures with PBEsol, and then, with r²SCAN, the best at each charge that the defect held. A relaxation stops, often at its first step in the second functional, once it is predicted to gain under 4 meV more in the first or 8 meV in the second, and that gain is counted. One that runs out of steps may have up to 50 meV left. The size correction (after Kumagai and Oba) uses a static permittivity of 79.", "Only the nearest neighbours are listed, so longer bonds may be left out.", "A shallow level's depth isn't the hybrid's own, since the model takes its mass and permittivity from the study in r²SCAN."], "caution": "Some of these results are doubtful; see the notes after them.", "structure": {"cell": {"a": 4.896}, "sites": [["Y", "4a", 0, 0, 0], ["N", "4b", 0.5, 0.5, 0.5]], "relaxed_in": "r²SCAN", "starting_structure": "a measured one from the Crystallography Open Database"}, "values": {"host_band_gap_eV": 1.1, "stable_charges": [1, 0], "further_charges_may_be_stable": true, "transition_levels": [{"charges": "+1/0", "above_valence_band_eV": 1.1, "below_conduction_band_eV": 0.0, "kind": "shallow donor"}]}, "ground_state": {"method": "r²SCAN", "program": "our DFT code", "energy_above_hull_meV_per_atom": 0, "magnetic_order": "none"}, "notes_on_the_results": {"notes": ["VASP then ran HSE06 on two of the defect's structures and on the perfect cell, with the atoms held. Those are the states that were stable in r²SCAN or might become so, and the hybrid hasn't tested any other charge. The valence-band top is the perfect cell's highest level, moved by r²SCAN's step from its k-point to the true top, and the gap of 1.1 eV is HSE06's by our DFT code.", "As the Fermi level rises through the gap, the defect's charge goes from +1 to 0. (+1/0) is shallow: no deeper state of its electron was found, and a hydrogen-like model with a calculated band mass of 0.23 free-electron masses binds it by under 0.01 eV. No negative state was found to be stable in the gap.", "Counting from the valence-band top, the study from r²SCAN's energies, in the same gap, has (+1/0) shallow, under 0.01 eV from the conduction-band bottom by a hydrogen-like model.", "At a charge of +1, it has 6 Y at 2.49 Å, where N had 6 Y at 2.45 Å.", "In HSE06 some of the charge is in a band at a charge of 0, so that state is left out.", "At a charge of −1 the extra electrons spread widely from each of the search's usual starting structures that settled in PBEsol, whose conduction band lies too low. So three distorted starting structures were relaxed again at a k-point where that band lies 0.46 eV higher. None gave a settled structure with those electrons localised in the gap. A DX centre isn't ruled out.", "These further numbers aren't settled. A state at a charge of 0 isn't counted, since some of the charge is in a band. If it is counted, then by HSE06's own states, at +1 and 0, (+1/0) lies 0.65 eV inside the conduction band. The energy of so spread an electron depends on the cell. At its one k-point, the perfect crystal's lowest empty level lies 0.89 eV above the conduction-band bottom, and the electron gains up to 0.17 eV by exchange with itself.", "The remaining notes are on the crystal's structure and ground state.", "At its size, the gap in r²SCAN is typically 20 to 40% too narrow, by our tests, and can be under half the real one."]}, "run_times": {"this_property": ["Our DFT code, r²SCAN single point (2 atoms, 7×7×7 k-mesh): 4 s on 4 vCPUs (AMD EPYC).", "Our DFT code, HSE06 single point (2 atoms, 8×8×8 k-mesh): 4 s on 16 vCPUs (AMD EPYC).", "Our DFT code, r²SCAN single point with band energies (2 atoms, 9×9×9 k-mesh, bands at 4 k-points): 7 s on 4 vCPUs (Intel Xeon).", "Our DFT code, r²SCAN DFPT Γ-point phonons, permittivity and Born charges with their ground state (2 atoms, 9×9×9 k-mesh, 15×15×15 k-mesh for the density and further k-points of its own for the field's response): 22 s on 4 vCPUs (Intel Xeon).", "pydefect, finite-size charge corrections, 7 runs: 2 to 3 s each on 4 vCPUs, summing to 16 s.", "Its runs, timed or not, include those on the perfect crystal, and the semilocal search for the defect's structures."]}}